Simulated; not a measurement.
{"formula": "Na2TmSbSe4", "space_group": "P2/m", "property": "relaxed structure and formation energy", "method": {"name": "r²SCAN+rVV10", "program": "our DFT code"}, "notes": ["A learned potential took the relaxation's first steps, and DFT finished it. No distortion of lower symmetry was looked for, except any that an order of spins or orbitals brings, so the crystal may be unstable against one.", "The values with spin–orbit coupling rest on a further run, with no atom moved. All the others leave it out.", "The hull is built from a list of measured and predicted phases of these elements, in the same method. Most of those were relaxed by a learned potential and then loosely by DFT, which in a few left the potential's cell as it was.", "A label such as Na1 counts that element's sites, in the structure's order.", "The formation energy is relative to bcc Na, hcp Tm (taken without spin, though weak 5d moments would lower that metal by about 25 meV per atom in r²SCAN with 4f frozen), rhombohedral Sb and trigonal Se.", "Our list of phases has no other structure of this formula, so none was compared.", "Tm is calculated as trivalent, with its 4f electrons held in the core, so their moment and levels are left out. Its PAW file is pslibrary's, regenerated with an added f projector that was set by agreement with VASP.", "Holding 4f in the core leaves false steps in formation energy from one lanthanide to the next. The energy above the hull mostly cancels these steps. A frozen 4f shell overstates the lanthanides' contraction. In our r²SCAN tests against measured cells, insulators' volumes were typically 2% too large with Pr or Nd and 1 to 2% too small with Dy to Tm, against 0.5% too large with Y, La or Lu. Tm's empty 4f level may really lie below the conduction band, and narrow the gap.", "The gap in r²SCAN+rVV10 is typically 20 to 30% too narrow, by our tests.", "Its values with spin–orbit coupling are our DFT code's without it, plus the changes that VASP finds in r²SCAN, since our DFT code can't add it with our PAW files that hold 4f electrons in the core."], "structure": {"cell": {"a": 7.116, "b": 4.072, "c": 7.259, "beta": 108.83}, "sites": [["Na", "1a", 0, 0, 0], ["Na", "1e", 0.5, 0.5, 0], ["Tm", "1f", 0, 0.5, 0.5], ["Sb", "1g", 0.5, 0, 0.5], ["Se", "2m", 0.2397, 0, 0.7298], ["Se", "2n", 0.2503, 0.5, 0.2665]], "relaxed_in": "r²SCAN+rVV10", "before_relaxation": {"source": "a calculated one from the Alexandria database", "space_group": "P2/m", "cell": {"a": 7.198, "b": 4.123, "c": 7.406, "beta": 108.75}, "sites": [["Na", "1a", 0, 0, 0], ["Na", "1e", 0.5, 0.5, 0], ["Tm", "1f", 0, 0.5, 0.5], ["Sb", "1g", 0.5, 0, 0.5], ["Se", "2m", 0.239, 0, 0.7265], ["Se", "2n", 0.2515, 0.5, 0.2702]]}}, "values": {"formation_energy_eV_per_atom": -1.357, "energy_above_hull_meV_per_atom": 13, "band_gap_eV": 1.49, "gap_is_direct": false, "least_direct_gap_eV": 1.64, "density_g_per_cm3": 5.44, "volume_Å3_per_atom": 24.89, "magnetic_order_without_4f_moments": "none", "formation_energy_with_spin_orbit_eV_per_atom": -1.35, "band_gap_with_spin_orbit_eV": 1.44, "least_direct_gap_with_spin_orbit_eV": 1.57, "dimensions_of_bonding": 3, "is_polar": false, "nearest_neighbours_Å": {"Tm–Se": 2.83, "Sb–Se": 2.86, "Na–Se": 2.97}, "neighbours": {"Na1": "6 Se (4 at 2.97 and 2 at 2.99 Å) [NaSe₆ octahedron, angles 86 to 94°]", "Na2": "6 Se (4 at 3.01 and 2 at 3.02 Å) [NaSe₆ octahedron, angles 85 to 95°]", "Tm": "6 Se at 2.83 Å [TmSe₆ octahedron]", "Sb": "6 Se (2 at 2.86 and 4 at 2.87 Å) [SbSe₆ octahedron]", "Se1": "2 Tm at 2.83 Å, 1 Sb at 2.86 Å and 3 Na (1 at 2.99 and 2 at 3.01 Å)", "Se2": "1 Tm at 2.83 Å, 2 Sb at 2.87 Å and 3 Na (2 at 2.97 and 1 at 3.02 Å)"}, "lowest_mixture_of_other_formulas": [{"formula": "NaSbSe2", "space_group": "C2/c", "share_of_atoms": 0.5, "formation_energy_eV_per_atom": -0.751, "structure_is_by_analogy": true}, {"formula": "NaTmSe2", "space_group": "R-3m", "share_of_atoms": 0.5, "formation_energy_eV_per_atom": -1.99, "structure_is_by_analogy": true}], "energy_above_that_mixture_meV_per_atom": 13}, "notes_on_the_results": {"notes": ["Through its 6 Se, Na1 shares edges with 6 Na, 4 Tm and 2 Sb, and corners with 6 Sb. Through its 6 Se, Na2 shares edges with 6 Na, 2 Tm and 4 Sb, and corners with 6 Tm. Through its 6 Se, Tm shares edges with 6 Na, 2 Tm and 4 Sb, and corners with 6 Na. Through its 6 Se, Sb shares edges with 6 Na, 4 Tm and 2 Sb, and corners with 6 Na.", "No moments survive from a start with parallel spins.", "The band gap is indirect, from the zone-boundary point k = (0, 0.5, 0) to the zone-boundary point k = (0, 0, 0.5). The least direct gap lies at the zone-boundary point k = (0.5, 0, 0). Here k is in the reciprocal axes of the conventional cell.", "In VASP's r²SCAN, the gap with spin–orbit coupling is 1.46 eV, against 1.51 eV without it."], "on_the_method": {"known_error": "On compounds with a large volume per atom in our tests, it missed measured formation enthalpies by 0.06 eV per atom and volumes by 1.7% on average. Its competing phases and elements may have used any of our builds. Put on one zero, their energies agreed within 0.13 meV per atom in nine of ten, but about one magnetic run in fifty ended in another state."}}, "run_times": {"relaxation_and_ground_state": ["The learned potential PET-OMat, first guess at the structure, which DFT may not use (8 atoms): 7 s on 4 vCPUs (AMD EPYC).", "Our DFT code, r²SCAN+rVV10 single point, 2 runs (8 atoms): 14 s (50 k-points, spin-polarised) and 28 s (200 k-points) on 4 vCPUs (Intel Xeon).", "Our DFT code, r²SCAN+rVV10 relaxation (8 atoms, 50 k-points, 5 steps): 22 s on 4 vCPUs (Intel Xeon).", "Our DFT code, r²SCAN+rVV10 single point with band energies (8 atoms, 54 k-points, bands at 114 k-points): 8 s on 16 vCPUs (Intel Xeon).", "Our DFT code, r²SCAN+rVV10 single point with band energies, 2 runs (8 atoms, 54 k-points): 18 s (bands at 22 k-points) and 21 s (bands at 37 k-points) on 4 vCPUs (Intel Xeon)."]}}